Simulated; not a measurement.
{"material": "amorphous SiO₂/largely crystalline HfO₂ with an oxide layer of 50% Ba and 50% Y, at 3.6×10¹⁴ cations/cm²", "family": "thinner and thicker dipole layers between amorphous silica and largely crystalline hafnia", "design": {"dopant": "Y", "codopant": "Ba", "share": 50, "cations": 4}, "added_cations_1e14_per_cm2": {"Ba": 1.81, "Y": 1.81}, "method": "Learned potentials made this structure. NEP89 quenched the two films, and PET-MAD relaxed them, and then, with every mass set to 25 u, melted the middle of the stack at 5000 K, held it at 3200 K for 4.5 ps, cooled it to 1400 K in 9 ps and then to 100 K, and relaxed it. r²SCAN at 500 eV (PAW, Γ point, dipole correction) then relaxed it for up to 12 steps, towards 0.12 eV/Å. Atoms tagged 0 stayed where the potentials put them, and those tagged 2 moved as one body. The undoped stacks' and crystalline oxides' values were calculated beforehand in the DFT code, with the same PAW files. A threshold shift is the vacuum step of a blank, which is the same stack with a layer of HfO₂, less this stack's. The blank's layer has as many cations as this one. What HSE06 adds to the blank is taken from a blank with eight. No cell was tested for whether bonds still join the silica to the hafnia.", "check_against_measurements": "At this dose the method failed its check. With La, Al and Y, mean shifts from the blank were 0.165 V off, where predicting no shift gives 0.166, though the three came out in the measured order. From the stack with no layer, which wasn't the check's zero, they were 0.05 V off. The measured values were interpolated or scaled from other doses, and the other elements and quantities are unchecked at this one. No measured shift was compared for Ba. Measured with Y alone, in other stacks: −0.14 V for 0.1 nm of its oxide, and −0.22 V for 0.7 nm (Zheng et al., IEEE Transactions on Electron Devices, 2022).", "limits": "There is no silicon channel, gate metal or fixed charge, and the layer was put at the interface by hand. The potentials have no explicit long-range electrostatics. PET-MAD's energies favour large dipoles more than r²SCAN's do, so it probably exaggerates differences between layers. The slab's free faces can set its gap. The melt's height is fixed by an assumed volume for each oxide, which the added thickness mostly repeats.", "note": "This is one small glass. Its step scatters from glass to glass by 0.6 to 1.2 V, depending on the layer, so only the mean of many is a prediction. A state's shares are as the DFT code divides it among the atoms, and another division would give other shares.", "zero_of_the_shifts": "The blank only adds HfO₂ to HfO₂, which should shift nothing, yet its vacuum step lies 0.21 ± 0.05 V from that of the stack with no layer, for an unknown cause. So the zero of these shifts is unsure by about that much, and those from the blank were mostly more negative than the measured ones.", "threshold_shift_of_all_cells_V": {"mean": -0.535, "standard_error": 0.074, "cells": 128, "mean_from_the_stack_with_no_layer": -0.322}, "r2SCAN": {"vacuum_step_hafnia_less_silica_eV": -1.284, "slab_gap_eV": 4.53, "highest_filled_state_shares": {"Si": 0.0, "O": 0.94, "Hf": 0.04, "Y": 0.02, "Ba": 0.0}, "lowest_empty_state_shares": {"Si": 0.0, "O": 0.42, "Hf": 0.57, "Y": 0.0, "Ba": 0.0}, "threshold_shift_V": 0.618, "largest_force_left_eV_per_angstrom": 0.079, "dopants": {"Ba": {"effective_coordination_number": 5.32, "oxygen_bond_angstrom": 2.762, "share_of_its_oxygens_on_Si": 0.58, "share_of_its_oxygens_on_Hf": 0.5}, "Y": {"effective_coordination_number": 5.52, "oxygen_bond_angstrom": 2.254, "share_of_its_oxygens_on_Si": 0.3, "share_of_its_oxygens_on_Hf": 0.7}}, "Si_O_Si_bridges": 45, "oxygens_on_one_Si": 7, "O_O_bonds": 0}, "structure_from_the_learned_potentials": {"cell_angstrom": [10.5, 10.5, 28.0], "elements": "Si O Si O O O O O O Si O O Si O O O Si O O O Si O O O Si O O O O O Si O Si Si Si Si Si Si O O O O O Si Si O O O Si O O Si O Si Si O O Si O Si O O O O Si O O O O O Si O O O O Hf O O O O Hf O O Hf O Hf Hf O O O O O Hf O Hf O Hf O Hf Hf Hf O Hf O Hf O Hf O Hf O O Hf O O Hf O Hf O O O O O O Hf Hf Hf Hf O O O O Hf O O O O O O O O O Hf O O Y Ba Y O O O O Ba O", "tags": "110101100111101110000000111110101111000111001001001010011001101110010001122221121222121211112112111212122211222112112211121112211222222211112212111111111", "positions_angstrom": [[0.308, 7.29, 13.554], [6.198, 0.646, 12.397], [9.562, 9.841, 6.54], [1.514, 9.324, 15.84], [8.583, 8.67, 5.932], [0.074, 5.893, 14.309], [1.272, 3.907, 12.477], [3.155, 3.699, 8.095], [9.185, 4.072, 5.835], [4.7, 4.286, 10.955], [2.831, 10.01, 10.5], [0.381, 9.681, 11.412], [7.635, 8.21, 9.734], [2.905, 9.26, 7.827], [4.115, 7.831, 9.82], [5.555, 3.646, 9.659], [2.835, 8.759, 9.406], [1.441, 1.63, 7.53], [7.373, 2.01, 6.014], [2.531, 6.176, 7.545], [7.741, 3.559, 6.466], [5.068, 5.57, 7.824], [2.299, 7.861, 5.604], [6.284, 1.317, 8.286], [1.824, 10.406, 11.708], [1.301, 3.064, 9.844], [9.23, 8.08, 9.982], [5.786, 3.526, 12.152], [0.151, 7.133, 11.945], [8.574, 0.166, 7.556], [8.184, 8.764, 14.243], [7.752, 3.458, 8.121], [5.157, 7.27, 10.984], [6.738, 2.661, 9.164], [6.826, 2.258, 12.106], [6.52, 9.629, 11.844], [7.122, 0.737, 7.029], [2.515, 6.272, 5.927], [0.587, 4.054, 7.55], [1.519, 1.476, 11.811], [5.239, 8.605, 11.983], [3.644, 5.278, 9.976], [2.121, 0.061, 5.626], [1.067, 1.28, 5.961], [2.419, 9.065, 14.516], [4.037, 5.784, 5.45], [10.129, 0.573, 5.627], [1.414, 7.989, 9.72], [3.575, 5.255, 8.379], [0.416, 9.106, 7.051], [7.858, 2.531, 13.294], [7.108, 8.424, 6.63], [9.818, 8.482, 14.097], [5.492, 5.781, 6.264], [1.964, 9.177, 6.501], [7.082, 9.636, 10.32], [1.879, 7.642, 13.879], [1.657, 3.068, 8.267], [7.347, 8.009, 8.19], [1.935, 2.984, 11.328], [6.694, 7.085, 10.436], [6.373, 9.893, 6.471], [4.988, 5.844, 11.808], [3.511, 3.214, 11.39], [0.152, 8.2, 10.722], [0.985, 2.749, 5.252], [1.237, 5.369, 5.379], [7.429, 2.163, 10.573], [6.233, 7.219, 5.998], [6.572, 4.59, 5.938], [0.334, 4.105, 5.949], [9.252, 9.28, 17.046], [5.956, 9.352, 16.9], [2.312, 8.242, 20.927], [0.549, 3.308, 22.742], [4.061, 7.128, 21.214], [5.806, 5.721, 20.728], [7.518, 9.564, 18.836], [3.828, 9.724, 18.319], [7.565, 0.501, 22.679], [5.747, 0.176, 18.585], [4.057, 3.312, 22.741], [0.555, 0.499, 22.685], [4.054, 1.877, 21.216], [7.552, 1.582, 19.1], [0.561, 7.125, 21.221], [9.269, 5.504, 18.58], [7.553, 3.311, 22.738], [3.877, 4.425, 18.219], [9.362, 6.813, 17.092], [0.471, 1.662, 19.046], [3.145, 4.396, 15.362], [9.303, 4.461, 22.315], [0.542, 3.029, 15.263], [5.696, 5.41, 18.54], [2.299, 0.465, 20.73], [9.274, 0.147, 18.583], [0.752, 9.689, 18.566], [7.508, 2.853, 17.528], [2.303, 4.46, 22.316], [2.386, 0.587, 18.643], [5.805, 2.992, 20.92], [0.472, 8.16, 17.288], [4.053, 5.752, 22.682], [0.551, 1.874, 21.213], [4.067, 8.56, 22.742], [7.568, 8.058, 17.305], [0.513, 6.92, 19.086], [5.806, 4.462, 22.31], [7.56, 8.561, 22.74], [5.811, 8.245, 20.919], [1.45, 4.452, 14.348], [9.2, 1.528, 17.062], [9.304, 5.721, 20.735], [2.335, 5.693, 18.638], [7.839, 10.244, 14.781], [9.314, 9.713, 22.311], [9.314, 8.242, 20.927], [7.424, 4.32, 18.906], [5.95, 1.451, 17.03], [5.89, 6.692, 17.045], [0.566, 8.558, 22.748], [2.223, 10.096, 13.256], [4.087, 3.008, 16.486], [0.322, 2.811, 17.289], [7.556, 1.877, 21.209], [5.814, 9.71, 22.311], [7.6, 6.85, 19.019], [4.084, 6.85, 19.078], [5.808, 0.468, 20.728], [7.552, 5.753, 22.688], [7.561, 7.128, 21.215], [4.057, 0.501, 22.684], [2.302, 2.989, 20.93], [9.309, 0.468, 20.724], [2.297, 5.716, 20.732], [2.307, 2.005, 17.152], [0.731, 4.433, 18.407], [5.982, 4.006, 16.719], [7.495, 7.618, 15.121], [0.555, 5.75, 22.692], [2.312, 9.71, 22.316], [4.474, 1.954, 14.927], [9.303, 2.995, 20.922], [5.658, 0.213, 15.084], [9.862, 1.122, 13.944], [4.139, 8.031, 17.0], [2.168, 6.922, 17.056], [7.689, 8.851, 12.68], [9.121, 4.045, 17.085], [4.131, 1.598, 19.133], [6.57, 5.094, 14.243], [3.975, 9.076, 14.963]]}, "structure_after_r2SCAN": {"cell_angstrom": [10.5, 10.5, 28.0], "elements": "Si O Si O O O O O O Si O O Si O O O Si O O O Si O O O Si O O O O O Si O Si Si Si Si Si Si O O O O O Si Si O O O Si O O Si O Si Si O O Si O Si O O O O Si O O O O O Si O O O O Hf O O O O Hf O O Hf O Hf Hf O O O O O Hf O Hf O Hf O Hf Hf Hf O Hf O Hf O Hf O Hf O O Hf O O Hf O Hf O O O O O O Hf Hf Hf Hf O O O O Hf O O O O O O O O O Hf O O Y Ba Y O O O O Ba O", "tags": "110101100111101110000000111110101111000111001001001010011001101110010001122221121222121211112112111212122211222112112211121112211222222211112212111111111", "positions_angstrom": [[0.384, 7.293, 13.432], [6.222, 0.654, 12.339], [9.562, 9.841, 6.54], [1.656, 9.214, 15.717], [8.583, 8.67, 5.932], [0.226, 5.948, 14.289], [1.295, 3.961, 12.397], [3.155, 3.699, 8.095], [9.185, 4.072, 5.835], [4.696, 4.287, 10.92], [2.87, 10.028, 10.461], [0.439, 9.648, 11.401], [7.68, 8.234, 9.711], [2.905, 9.26, 7.827], [4.179, 7.852, 9.798], [5.55, 3.655, 9.626], [2.879, 8.759, 9.399], [1.441, 1.63, 7.53], [7.373, 2.01, 6.014], [2.531, 6.176, 7.545], [7.741, 3.559, 6.466], [5.068, 5.57, 7.824], [2.299, 7.861, 5.604], [6.284, 1.317, 8.286], [1.857, 10.431, 11.658], [1.27, 3.09, 9.823], [9.28, 8.147, 9.901], [5.766, 3.53, 12.114], [0.102, 7.076, 11.85], [8.574, 0.166, 7.556], [8.284, 8.779, 14.102], [7.752, 3.458, 8.121], [5.217, 7.288, 10.963], [6.735, 2.666, 9.153], [6.815, 2.279, 12.083], [6.576, 9.657, 11.762], [7.122, 0.737, 7.029], [2.515, 6.272, 5.927], [0.587, 4.054, 7.55], [1.491, 1.49, 11.736], [5.315, 8.62, 11.963], [3.619, 5.283, 9.972], [2.121, 0.061, 5.626], [1.067, 1.28, 5.961], [2.513, 9.044, 14.349], [4.037, 5.784, 5.45], [10.129, 0.573, 5.627], [1.475, 7.967, 9.711], [3.575, 5.255, 8.379], [0.416, 9.106, 7.051], [7.82, 2.554, 13.289], [7.108, 8.424, 6.63], [9.914, 8.49, 13.994], [5.492, 5.781, 6.264], [1.964, 9.177, 6.501], [7.09, 9.67, 10.23], [1.966, 7.687, 13.597], [1.657, 3.068, 8.267], [7.347, 8.009, 8.19], [1.94, 2.995, 11.283], [6.764, 7.103, 10.443], [6.373, 9.893, 6.471], [5.014, 5.853, 11.757], [3.518, 3.188, 11.329], [0.187, 8.191, 10.673], [0.985, 2.749, 5.252], [1.237, 5.369, 5.379], [7.44, 2.189, 10.561], [6.233, 7.219, 5.998], [6.572, 4.59, 5.938], [0.334, 4.105, 5.949], [9.302, 9.166, 16.837], [5.982, 9.247, 16.706], [2.344, 8.13, 20.689], [0.581, 3.197, 22.504], [4.093, 7.016, 20.976], [5.839, 5.61, 20.49], [7.562, 9.463, 18.615], [3.866, 9.618, 18.104], [7.598, 0.39, 22.441], [5.783, 0.074, 18.357], [4.089, 3.201, 22.502], [0.588, 0.388, 22.447], [4.087, 1.766, 20.977], [7.601, 1.478, 18.861], [0.593, 7.014, 20.982], [9.303, 5.394, 18.351], [7.585, 3.199, 22.5], [3.909, 4.311, 18.027], [9.389, 6.701, 16.879], [0.507, 1.552, 18.825], [3.311, 4.335, 15.175], [9.336, 4.349, 22.077], [0.643, 3.035, 15.101], [5.738, 5.305, 18.299], [2.332, 0.353, 20.492], [9.322, 0.044, 18.349], [0.788, 9.579, 18.349], [7.553, 2.753, 17.303], [2.335, 4.348, 22.077], [2.417, 0.465, 18.41], [5.837, 2.881, 20.682], [0.512, 8.034, 17.082], [4.086, 5.64, 22.443], [0.583, 1.763, 20.975], [4.1, 8.449, 22.504], [7.602, 7.97, 17.097], [0.556, 6.824, 18.853], [5.838, 4.35, 22.071], [7.593, 8.449, 22.502], [5.844, 8.133, 20.68], [1.568, 4.475, 14.255], [9.268, 1.425, 16.819], [9.336, 5.609, 20.496], [2.383, 5.574, 18.413], [7.914, 10.238, 14.666], [9.346, 9.602, 22.073], [9.347, 8.131, 20.688], [7.467, 4.212, 18.686], [5.986, 1.359, 16.812], [5.925, 6.578, 16.78], [0.598, 8.446, 22.509], [2.3, 10.186, 13.202], [4.138, 2.864, 16.312], [0.37, 2.715, 17.089], [7.589, 1.765, 20.971], [5.846, 9.598, 22.072], [7.609, 6.737, 18.787], [4.124, 6.747, 18.833], [5.841, 0.356, 20.49], [7.584, 5.642, 22.449], [7.593, 7.016, 20.976], [4.09, 0.39, 22.445], [2.334, 2.877, 20.692], [9.342, 0.356, 20.486], [2.33, 5.605, 20.494], [2.333, 1.895, 16.937], [0.767, 4.333, 18.199], [6.008, 3.901, 16.543], [7.56, 7.61, 14.917], [0.587, 5.638, 22.454], [2.345, 9.599, 22.077], [4.443, 1.796, 14.752], [9.335, 2.884, 20.684], [5.698, 0.121, 14.882], [9.88, 1.178, 13.784], [4.159, 7.928, 16.782], [2.198, 6.766, 16.809], [7.812, 8.92, 12.534], [9.163, 3.94, 16.877], [4.164, 1.497, 18.881], [6.456, 5.162, 14.182], [4.073, 8.967, 14.751]]}, "run_times": ["melt and quench of 2 cells with the learned potential PET-MAD, 64 runs (153 atoms): 1,870 to 5,090 s each on 4 vCPUs (AMD EPYC, Intel Xeon).", "r²SCAN relaxation, 128 runs (153 atoms): 103 to 1,250 s each on 16 vCPUs (AMD EPYC, Intel Xeon).", "HSE06 single point, 4 runs (153 atoms): 381 to 768 s each on 16 vCPUs (AMD EPYC, Intel Xeon)."]}